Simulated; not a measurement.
{"formula": "C24H16O4", "space_group": "C2", "property": "relaxed structure and formation energy", "method": {"name": "r²SCAN+rVV10", "program": "dft", "known_error": "On molecular and organic crystals with hydrogen in our tests, none with a Hubbard U, it put 14 formation energies 0.1 eV per atom below their measured enthalpies, and made volumes 5% too small, on average. Its competing phases and elements may have used any of our builds. Put on one zero, their energies agreed within 0.13 meV per atom in nine of ten, but about one magnetic run in fifty ended in another state."}, "notes": ["A learned potential took the relaxation's first steps, and DFT finished it. No distortion of lower symmetry was looked for, except any that an order of spins or orbitals brings, so the crystal may be unstable against one.", "The hull is built from a list of measured and predicted phases of these elements, in the same method. Most of those were relaxed by a learned potential and then loosely by DFT, which in a few left the potential's cell as it was.", "The formation energy leaves out zero-point energy, which matters with so much hydrogen.", "The cohesive energy is relative to free atoms, and not to free molecules.", "An organic compound can lie far above the hull and still keep, since its bonds change only over high barriers.", "The groups are judged by their atoms' distances, and leave out bonds to metals.", "A label such as C1 counts that element's sites, in the structure's order.", "The formation energy is relative to graphite, H₂ molecules and O₂ molecules.", "In a crystal of molecules, the gap in r²SCAN+rVV10 was typically 35 to 45% narrower than by G₀W₀ in our tests."], "values": {"formation_energy_eV_per_atom": -0.128, "energy_above_hull_meV_per_atom": 221, "cohesive_energy_eV_per_atom": 5.44, "band_gap_eV": 2.51, "gap_is_direct": false, "least_direct_gap_eV": 2.52, "density_g_per_cm3": 1.55, "volume_Å3_per_atom": 8.99, "magnetic_order": "none", "covalent_groups_of_non_metals_per_formula_unit": {"C24H16O4": 1}, "dimensions_of_bonding": 0, "is_polar": true, "nearest_neighbours_Å": {"C–H": 1.08, "C–O": 1.22, "C–C": 1.36}, "neighbours": {"C1, C3, C7 and C12": "1 H at 1.08 to 1.09 Å and 2 C at 1.39 to 1.40 Å (C–C–C 117 to 121°)", "C2 and C11": "1 O at 1.22 Å and 2 C at 1.48 to 1.49 Å", "C4 and C6": "3 C at 1.36 to 1.49 Å", "C5 and C9": "2 H at 1.09 to 1.10 Å (104 to 108° apart) and 2 C at 1.49 to 1.53 Å (C–C–C 112 to 113°)", "C8 and C10": "3 C at 1.39 to 1.49 Å", "H1, H2, H3, H4, H5, H6, H7 and H8": "1 C at 1.08 to 1.10 Å", "O1 and O2": "1 C at 1.22 Å"}, "lowest_mixture_of_other_formulas": [{"formula": "C", "share_of_atoms": 0.5}, {"formula": "H2O", "space_group": "R-3", "share_of_atoms": 0.273, "formation_energy_eV_per_atom": -1.067, "structure_is_from": "the Materials Project"}, {"formula": "CH4", "space_group": "I-43m", "share_of_atoms": 0.227, "formation_energy_eV_per_atom": -0.258, "structure_is_from": "the Materials Project"}], "energy_above_that_mixture_meV_per_atom": 221}, "measured": ["Measured at an unlisted temperature: a = 7.986 Å, b = 7.097 Å, c = 15.227 Å and β = 100.14° (Urbanczyk-Lipkowska et al., CrystEngComm, 2011; COD 7205626). The relaxed volume is 6.9% smaller. In the measured cell, the relaxed fractional coordinates put every atom but H within 0.10 Å of its measured place, and every H within 0.28 Å. A measured place of H is often rough, above all where it was found with X-rays, which hardly see H and put it too near the atom that it is bonded to.", "Measured: volume 9.65 Å³/atom (296 K, diffraction)."], "structure": {"cell": {"a": 7.924, "b": 6.727, "c": 15.09, "beta": 100.54}, "sites": [["C", "4c", 0.031, 0, 0.2967], ["C", "4c", 0.0354, 0.5285, 0.7567], ["C", "4c", 0.0579, 0.9187, 0.383], ["C", "4c", 0.0671, 0.6649, 0.9151], ["C", "4c", 0.1204, 0.6504, 0.0836], ["C", "4c", 0.1347, 0.6085, 0.8422], ["C", "4c", 0.1343, 0.4014, 0.612], ["C", "4c", 0.1614, 0.4828, 0.6977], ["C", "4c", 0.1712, 0.7445, 0.9999], ["C", "4c", 0.1738, 0.0305, 0.2575], ["C", "4c", 0.1816, 0.1085, 0.1664], ["C", "4c", 0.2229, 0.8688, 0.4279], ["H", "4c", 0.0058, 0.3627, 0.5784], ["H", "4c", 0.0517, 0.8924, 0.5849], ["H", "4c", 0.0973, 0.036, 0.7382], ["H", "4c", 0.1562, 0.493, 0.0886], ["H", "4c", 0.1408, 0.904, 0.0005], ["H", "4c", 0.1953, 0.7158, 0.1446], ["H", "4c", 0.1917, 0.23, -0.002], ["H", "4c", 0.2391, 0.8018, 0.4944], ["O", "4c", 0.0556, 0.1556, 0.1107], ["O", "4c", 0.1193, 0.5012, 0.2637]], "relaxed_in": "r²SCAN+rVV10", "before_relaxation": {"source": "a measured one from the Crystallography Open Database", "space_group": "C2", "cell": {"a": 7.986, "b": 7.097, "c": 15.227, "beta": 100.14}, "sites": [["C", "4c", 0.0323, 0, 0.2953], ["C", "4c", 0.0371, 0.5278, 0.7586], ["C", "4c", 0.0583, 0.9254, 0.3802], ["C", "4c", 0.0678, 0.6562, 0.9154], ["C", "4c", 0.1199, 0.6418, 0.0826], ["C", "4c", 0.1341, 0.6036, 0.8435], ["C", "4c", 0.1378, 0.409, 0.615], ["C", "4c", 0.1633, 0.4851, 0.6997], ["C", "4c", 0.1706, 0.7315, 0.9996], ["C", "4c", 0.1745, 0.0298, 0.2561], ["C", "4c", 0.1828, 0.1047, 0.166], ["C", "4c", 0.2216, 0.8791, 0.4247], ["H", "4c", 0.0291, 0.3787, 0.5854], ["H", "4c", 0.0344, 0.9056, 0.5915], ["H", "4c", 0.0763, 0.0293, 0.7346], ["H", "4c", 0.1523, 0.51, 0.085], ["H", "4c", 0.155, 0.8669, 0.0018], ["H", "4c", 0.1827, 0.7029, 0.1353], ["H", "4c", 0.2098, 0.2073, 0.0003], ["H", "4c", 0.2357, 0.8275, 0.4817], ["O", "4c", 0.0593, 0.1523, 0.1118], ["O", "4c", 0.1152, 0.502, 0.262]]}}, "notes_on_the_results": {"notes": ["Its volume ends 7% smaller than in the measured structure from which it began. The calculation leaves out thermal and zero-point expansion.", "The strongest bonds, judged by their lengths, form separate C₂₄H₁₆O₄ groups, and the shortest contact between those is H–H at 2.23 Å. Between atoms other than H it is C–O at 3.11 Å.", "Another structure of this formula, one from the Materials Project in space group Pbcn, whose strongest bonds, judged by their lengths, form chains, lies 28 meV per atom above the crystal.", "No moments survive from a start with parallel spins.", "The band gap is indirect, from the zone-boundary point k = (1, 0, −0.5) to the zone-boundary point k = (1, 0, 0). At their nearest, the two edges' k-points lie 0.21 Å⁻¹ apart. The least direct gap lies at the zone-boundary point k = (1, 0, 0). Here k is in the reciprocal axes of the conventional cell."]}, "run_times": {"relaxation_and_ground_state": ["The learned potential PET-MAD, first guess at the structure, which DFT may not use (44 atoms): 22 s on 4 vCPUs (AMD EPYC).", "r²SCAN+rVV10 single point (44 atoms, 24 k-points, spin-polarised): 30 s on 16 vCPUs (Intel Xeon).", "r²SCAN+rVV10 relaxation, 3 runs (44 atoms): from 12 s (24 k-points, 2 steps) to 31 s (24 k-points, 12 steps) on 16 vCPUs, summing to 59 s.", "r²SCAN+rVV10 single point with band energies, 3 runs (44 atoms, 24 k-points): from 13 s (bands at 33 k-points) to 21 s (bands at 80 k-points) on 16 vCPUs (Intel Xeon), summing to 51 s.", "Together these used 39 vCPU-minutes."]}}